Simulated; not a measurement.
{"formula": "Ag2ReCl6", "space_group": "R-3", "property": "lattice thermal conductivity", "of": {"temperature_K": 300}, "method": {"name": "the phonons' Boltzmann equation with three-phonon, four-phonon and isotope scattering but none by spins, and wave-like tunnelling between branches, on forces from r²SCAN+rVV10", "program": "The DFT code, phono3py 4.13 and FourPhonon 1.3, with our own scripts for the force constants", "known_error": "In our tests near 300 K, some in PBEsol, crystals that were too anharmonic for this method or had imaginary modes came out at 0.3 to 4 times the measured value."}, "notes": ["Wavevectors q are in the reciprocal axes of the conventional cell.", "The values leave out spin–orbit coupling.", "The remaining notes are on the crystal's structure and ground state.", "Without a U, the gap in r²SCAN+rVV10 of a compound with moments on an open d shell can be several times too narrow.", "With spin–orbit coupling a gap in r²SCAN+rVV10 is usually too narrow, so it needn't be nearer the real one than the gap without.", "The magnetic orders were compared without spin–orbit coupling, which is strong on Re, and can change which is lowest.", "r²SCAN+rVV10 can choose the wrong magnetic order, or give one to a crystal that really has none."], "caution": "Some of these results are doubtful; see the notes after them.", "structure": {"cell": {"a": 6.497, "c": 16.615}, "sites": [["Ag", "6c", 0, 0, 0.2372], ["Re", "3a", 0, 0, 0], ["Cl", "18f", 0.0142, 0.399, 0.7485]], "relaxed_in": "r²SCAN+rVV10", "starting_structure": "a measured one from the Crystallography Open Database"}, "values": {"conductivity_W_per_m_K": null}, "ground_state": {"method": "r²SCAN+rVV10", "program": "dft", "energy_above_hull_meV_per_atom": 0, "magnetic_order": "antiferromagnetic"}, "notes_on_the_results": {"notes": ["The conductivity isn't settled, since at 300 K the calculated widths of its phonons are on average 28.5% of their frequencies, counting none as over 100%, and we trust this perturbation theory only up to 8%. Without four-phonon scattering, whose calculated rates are unsure once they are so high, the mean width would be 13.2%. The fitted force constants give no imaginary phonon.", "Much of the heat would pass by tunnelling between modes, which this method overestimates in a crystal of weakly bound layers, chains or molecules. The solution itself came to 0.26 W/(m K), as a mean over directions. That and the figures below may be far off, and count as no values. In our tests, crystals that were too anharmonic mostly came out at 0.4 to 0.9 times their measured conductivities, but CuI at 4 times. The force constants were fitted to the forces in 78 randomly displaced supercells, with Born charges found by perturbation theory with PBEsol+U, on the crystal as relaxed in that, with a U of 2.5 eV on Re.", "By direction, the solution came to 0.28 W/(m K) in the plane of a and b, and 0.22 along c. The lowest isn't settled, since much of it is tunnelling between modes, which this method overestimates across weakly bound layers or chains.", "The forces are those of the antiferromagnetic state that was calculated, at 0 K. Its spins then have less symmetry than the crystal, so the fit averages the force constants over their domains, and misses the harmonic forces by 0.7%. Heat that the spins carry is left out, and so is their scattering of phonons. That scattering would lower the lattice's part, above all where the spins are disordered. In our test at 300 K, MnF₂, MnO and MnTe, and NiO and Fe₂O₃ with a U, came out at 0.7 to 1.4 times their measured conductivities, but Cr₂O₃ at 3.4 times.", "The heat capacity is 1.73 MJ/(m³ K). In displacements as large as classical thermal motion's, the cubic forces are 20% of the harmonic ones. The strongest bonds set that figure, which says little of a loosely held atom. Over all the modes, most of which carry little heat, the phonons' widths are on average 28.5% of their frequencies, and would be 13.2% without four-phonon scattering. Four-phonon collisions make 48% of the scattering of those that carry the heat.", "Half of the heat is carried by phonons below 66 cm⁻¹, and nine tenths below 309, in a spectrum that reaches 349 and whose widest gap runs from 216 to 297. Half is carried by free paths of over 0.28 nm, in modes that hold 9.0% of the heat capacity. Half is carried by phonons that are faster than 0.77 km/s, and half by those that live longer than 0.43 ps. These medians follow whichever modes still carry the heat, so more scattering can raise them.", "By frequency, in steps of 50 cm⁻¹ from zero, the shares of the heat are 43, 30, 8, 3, 1, 0 and 16%. By branch, counted from the lowest at each wavevector, the first 6 carry 1, 12, 13, 7, 7 and 4%, and the other 21 together 56%.", "These are the 8 modes with the largest shares of the heat on this mesh of 1,089 wavevectors, each with its number of equivalent wavevectors, its frequency, speed and lifetime, and their joint share: branch 3 at q = (1/11, 0, 0), ×6, 15 cm⁻¹, 2.2 km/s, 0.89 ps, 1.6%; branch 4 at q = (0, 1/11, 1/3), ×6, 24 cm⁻¹, 2.1 km/s, 0.56 ps, 1.0%; branch 4 at q = (1/11, 0, 1/3), ×6, 24 cm⁻¹, 2.0 km/s, 0.62 ps, 1.0%; branch 2 at q = (1/11, 0, 2/3), ×6, 18 cm⁻¹, 1.2 km/s, 2.2 ps, 1.0%; branch 2 at q = (0, 1/11, 2/3), ×6, 18 cm⁻¹, 1.2 km/s, 2.4 ps, 1.0%; branch 2 at q = (1/11, 0, 1/3), ×6, 11 cm⁻¹, 1.3 km/s, 1.2 ps, 0.9%; branch 2 at q = (2/11, −1/11, 2/3), ×6, 18 cm⁻¹, 1.00 km/s, 2.9 ps, 0.8%; branch 5 at q = (2/11, 0, 0), ×6, 29 cm⁻¹, 2.2 km/s, 0.54 ps, 0.8%. The modes nearest Γ also stand for the longer waves that the mesh misses, so their shares, and those of the lowest frequencies, depend on the mesh. The four-phonon rates are sampled at random, so the lifetime and share of a mode that is scattered mostly that way can be far off.", "It would be 33% higher without four-phonon scattering, 1% higher with one isotope of each element, and the same by relaxation times, which treat every collision as resisting the flow. Tunnelling between modes gives 82% of it, or 0.21 W/(m K), which is left out of the shares of the heat above. In grains of 100 nm, whose walls scatter every phonon, it is 0.26 W/(m K), or 100% as much. That includes 0.21 W/(m K) of tunnelling, which was calculated again with the walls' scattering added to the modes' widths. Of the heat in those grains, tunnelling aside, half is carried below 67 cm⁻¹ and nine tenths below 309, and the lowest three branches carry 26%. Tunnelling isn't calculated again for the mean values without four-phonon scattering and with one isotope of each element, but is held at 0.21 W/(m K).", "By the fitted force constants, the lowest optical mode at Γ is 17 cm⁻¹, moving the atoms mostly along c, with 100% of its kinetic energy on Ag; and the lowest mode of the waves that double the cell, at q = (0, 1/2, 1), is 16 cm⁻¹, moving the atoms mostly along c, with 93% of its kinetic energy on Ag. Under 40 cm⁻¹ the fit can be off by tens of cm⁻¹, and can hide a weak instability. A mode can be low because its atoms are heavy, so these shares needn't show which atom is held most loosely.", "At 300 K its phonons are strongly damped. Heat then also shifts their frequencies, which is left out, and can change the value by a third or more.", "A separate calculation of its harmonic spectrum, by frozen waves, found no imaginary mode at its own wavevectors.", "The remaining notes are on the crystal's structure and ground state.", "The crystal's relaxation moved far from the starting structure.", "In its magnetic order, a distortion strains the crystal by up to 0.4% and shifts atoms by up to 0.02 Å, which is averaged out in the structure that is given."]}, "run_times": {"this_property": ["Drawing of randomly displaced supercells: 1 s on 4 vCPUs (AMD EPYC).", "r²SCAN+rVV10 single point, 82 runs (spin-polarised): from 15 s (54 atoms, 6 k-points) to 83 s (90 atoms, 12 k-points) on 16 vCPUs (AMD EPYC), summing to 50 min.", "PBEsol+U single point (18 atoms, 24 k-points, spin-polarised): 19 s on 4 vCPUs (AMD EPYC).", "PBEsol+U relaxation, 2 runs (18 atoms, spin-polarised): 18 s (96 k-points, 2 steps) and 23 s (24 k-points, 11 steps) on 16 vCPUs (AMD EPYC).", "PBEsol+U single point with band energies, 2 runs (18 atoms, 96 k-points, spin-polarised): 28 s (bands at 62 k-points) and 35 s (bands at 114 k-points) on 16 vCPUs (AMD EPYC).", "PBEsol+U DFPT permittivity and Born charges with their ground state (18 atoms, 36 k-points, further k-points of its own for the field's response, spin-polarised): 63 s on 16 vCPUs (AMD EPYC).", "phono3py and FourPhonon, phonon Boltzmann transport with three-phonon scattering and randomly sampled four-phonon processes, after a fit of force constants to given forces (9 atoms, 1,089 three-phonon q-points): 2.8 min on 16 vCPUs (Intel Xeon).", "Together these used 15 vCPU-hours."]}}